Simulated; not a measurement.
{"formula": "KPrP4O12", "space_group": "C2/c", "property": "effective masses", "method": {"name": "r²SCAN without spin–orbit coupling or phonons, as the bare bands' conductivity masses, averaged over each edge's carriers at 300 K", "program": "Our DFT code and BoltzTraP2 26.3.1"}, "notes": ["A carrier's mass is the harmonic mean over directions.", "The distance to the next band is the least at one k-point, among the states within 0.1 eV of the edge.", "Real 4f levels, which are left out, can lie within the gap, and then take the place of a band edge.", "Values are capped at 50 mₑ. A heavier mass is only rough, and the interpolation's noise can make it far too light.", "The remaining notes are on the crystal's structure and ground state.", "Pr is calculated as trivalent, with its 4f electrons held in the core, so their moment and levels are left out. Its PAW file is pslibrary's, regenerated with an added f projector that was set by agreement with VASP.", "Pr's filled 4f level can really lie above the anions' bands, and narrow the gap greatly.", "The gap in r²SCAN is usually too narrow, unless a real 4f level lies inside it."], "caution": "Some of these results are doubtful; see the notes after them.", "structure": {"cell": {"a": 7.928, "b": 12.493, "c": 10.704, "beta": 110.31}, "sites": [["K", "4e", 0, 0.1838, 0.25], ["Pr", "4e", 0, 0.8797, 0.25], ["P", "8f", 0.0412, 0.3293, 0.0016], ["P", "8f", 0.2156, 0.4779, 0.4414], ["O", "8f", 0.0619, 0.2458, 0.5941], ["O", "8f", 0.0705, 0.427, 0.9163], ["O", "8f", 0.0897, 0.375, 0.4248], ["O", "8f", 0.1562, 0.016, 0.4188], ["O", "8f", 0.208, 0.2976, 0.1123], ["O", "8f", 0.2182, 0.0231, 0.6719]], "relaxed_in": "r²SCAN", "starting_structure": "a calculated one from the Materials Project"}, "values": {"electron_mass_mₑ": 0.54, "electron_masses_by_direction_mₑ": {"along b": 0.51, "at 9° from a": 0.54, "at 9° from the normal to the ab plane": 0.57}, "electron_density_of_states_mass_mₑ": 0.53, "effective_density_of_conduction_states_at_300_K_per_cm3": 9.6e+18, "conduction_bottom_at": "Γ", "distance_to_the_next_conduction_band_eV": 0.21, "hole_mass_mₑ": 6.5, "hole_masses_by_direction_mₑ": {"along c": 2.3, "normal to the bc plane": "over 50", "along b": "over 50"}, "hole_density_of_states_mass_mₑ": 8.5, "effective_density_of_valence_states_at_300_K_per_cm3": 6.2e+20, "valence_top_at": "Γ", "distance_to_the_next_valence_band_eV": 0.04}, "ground_state": {"method": "r²SCAN", "program": "our DFT code", "energy_above_hull_meV_per_atom": 0, "magnetic_order_without_4f_moments": "none"}, "notes_on_the_results": {"notes": ["Holes, whose edge lies at Γ: 2.34 mₑ along c, 56 normal to the bc plane and 60 along b, with a harmonic mean of 6.49. Their density-of-states mass, with all bands and valleys, is 8.51 mₑ. At the edge's own wavevector, the next band lies 0.23 eV lower. Among the states within 0.1 eV of the edge, that vertical distance falls to about 0.04 eV."], "on_the_method": {"known_error": "We have no test on bands as narrow as its holes', whose masses depend strongly on the functional, and whose real carriers often hop as small polarons."}}, "run_times": {"this_property": ["Our DFT code, r²SCAN single point with band energies, 5 runs (36 atoms, 3×3×3 k-mesh): from 19 s (bands at 42 k-points) to 54 s (bands at 320 k-points) on 16 vCPUs (AMD EPYC), summing to 3.1 min.", "BoltzTraP2, band interpolation and Boltzmann transport (36 atoms, 8 bands, 557 irreducible k-points): 6 s on 4 vCPUs (AMD EPYC).", "Together these used 50 vCPU-minutes."]}}